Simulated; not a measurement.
{"formula": "LiAgTcCl6", "space_group": "P-31c", "property": "relaxed structure and formation energy", "method": {"name": "r²SCAN", "program": "dft", "known_error": "On oxides and halides in our tests, it missed measured formation enthalpies by 0.07 eV per atom and volumes by 1% on average. Its competing phases and elements may have used any of our builds. Put on one zero, their energies agreed within 0.13 meV per atom in nine of ten, but about one magnetic run in fifty ended in another state."}, "notes": ["A learned potential took the relaxation's first steps, and DFT finished it. No distortion of lower symmetry was looked for, except any that an order of spins or orbitals brings, so the crystal may be unstable against one.", "The hull is built from a list of measured and predicted phases of these elements, in the same method. Most of those were relaxed by a learned potential and then loosely by DFT, which in a few left the potential's cell as it was.", "In our tests the cohesive energies of 22 transition metals missed by 0.4 eV per atom on average, and a compound carries its elements' errors in proportion.", "The density takes Tc's mass number as 98.", "The formation energy is relative to bcc Li, fcc Ag, hcp Tc and Cl₂ molecules.", "Our list of phases has no other structure of this formula, so none was compared.", "Technetium has no stable isotope, so this crystal is radioactive.", "Its gap is called direct or indirect in the zone of the magnetic cell, which is twice as large as the crystal's primitive cell and folds its bands.", "r²SCAN can choose the wrong magnetic order, or give one to a crystal that really has none."], "caution": "Some of these results are doubtful; see the notes after them.", "values": {"formation_energy_eV_per_atom": -1.184, "energy_above_hull_meV_per_atom": 2, "cohesive_energy_eV_per_atom": 3.24, "band_gap_eV": 1.52, "gap_is_direct": false, "least_direct_gap_eV": 1.58, "density_g_per_cm3": 3.51, "volume_Å3_per_atom": 22.35, "magnetic_order": "antiferromagnetic", "kind_of_order_is_decided_in_this_method": true, "net_moment_μB_per_formula_unit": 0.0, "dimensions_of_bonding": 3, "is_polar": false, "nearest_neighbours_Å": {"Tc–Cl": 2.37, "Li–Cl": 2.53, "Ag–Cl": 2.73}, "neighbours": {"Li": "6 Cl at 2.53 Å [LiCl₆ octahedron, angles 81 to 94°]", "Ag": "6 Cl at 2.73 Å [AgCl₆ octahedron]", "Tc": "6 Cl at 2.37 Å [TcCl₆ octahedron]", "Cl": "1 Tc at 2.37 Å, 1 Li at 2.53 Å and 1 Ag at 2.73 Å"}, "shortest_distances_of_other_pairs_Å": {"Li–Tc": 3.63}, "lowest_mixture_of_other_formulas": [{"formula": "Ag2TcCl6", "space_group": "R-3", "share_of_atoms": 0.5, "formation_energy_eV_per_atom": -0.861, "structure_is_by_analogy": true}, {"formula": "Li2TcCl6", "space_group": "R-3", "share_of_atoms": 0.5, "formation_energy_eV_per_atom": -1.51, "structure_is_from": "our own calculations"}], "energy_above_that_mixture_meV_per_atom": 2}, "structure": {"cell": {"a": 6.296, "c": 11.722}, "sites": [["Li", "2c", "1/3", "2/3", 0.25], ["Ag", "2b", 0, 0, 0], ["Tc", "2d", "2/3", "1/3", 0.25], ["Cl", "12i", 0.0196, 0.3655, 0.6336]], "relaxed_in": "r²SCAN", "before_relaxation": {"source": "a calculated one from the Alexandria database", "space_group": "P-31c", "cell": {"a": 6.365, "c": 11.856}, "sites": [["Li", "2c", "1/3", "2/3", 0.25], ["Ag", "2b", 0, 0, 0], ["Tc", "2d", "2/3", "1/3", 0.25], ["Cl", "12i", 0.0208, 0.3677, 0.6344]]}}, "notes_on_the_results": {"notes": ["Through its 6 Cl, Li shares edges with 3 Tc, and corners with 6 Ag. Through its 6 Cl, Ag shares corners with 6 Li and 6 Tc. Through its 6 Cl, Tc shares edges with 3 Li, and corners with 6 Ag.", "Without a U, the gap in r²SCAN of a compound with moments on an open d shell can be several times too narrow."]}, "run_times": {"relaxation_and_ground_state": ["The learned potential PET-MAD, first guess at the structure, which DFT may not use (18 atoms): 17 s on 4 vCPUs (AMD EPYC).", "r²SCAN single point, 4 runs (18 atoms, 32 k-points): from 11 s (light settings) to 20 s (spin-polarised, light settings) on 4 vCPUs (Intel Xeon), summing to 68 s.", "r²SCAN single point, 6 runs (spin-polarised): from 10 s (18 atoms, 144 k-points) to 62 s (36 atoms, 72 k-points) on 16 vCPUs, summing to 2.8 min.", "r²SCAN relaxation (18 atoms, 32 k-points, spin-polarised, 5 steps): 9 s on 16 vCPUs (AMD EPYC).", "r²SCAN single point with band energies, 3 runs (36 atoms, 72 k-points, spin-polarised): from 37 s (bands at 25 k-points) to 52 s (bands at 59 k-points) on 16 vCPUs (AMD EPYC), summing to 2.1 min.", "Together these used 87 vCPU-minutes."]}}